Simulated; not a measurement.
{"formula": "C4H3KN2O4", "space_group": "C2/c", "property": "phonon spectrum", "method": {"name": "harmonic phonons by finite displacements in r²SCAN+rVV10", "program": "The DFT code for the forces and phonopy 4.13 for the interpolation, with our own scripts for the force constants and sums", "known_error": "In our tests of r²SCAN on insulators without moments, the highest optical frequency at Γ, without any longitudinal shift, was typically 1.3% from the measured one (91 crystals) and the entropy at 298 K 1.2% (62), with nine in ten within about 6 and 4%, but one soft polar mode was 30% too low."}, "notes": ["The force constants are from frozen waves at 6 distinct wavevectors, on a superlattice that is at least 15 Å across.", "The LO–TO splitting is from Born charges and ε∞ found by perturbation theory with r²SCAN.", "The sums over the modes are given whether or not the crystal survives to each temperature, and leave out anharmonicity and thermal expansion.", "An instability between the calculated wavevectors could be missed, as could a weak one to a uniform strain.", "The Debye temperature is that of a Debye spectrum with the same mean frequency, and can lie far from the usual one, which rests on the sound waves.", "The dispersion's lines are in the reciprocal axes of the conventional cell, and run from Γ up to the wave that doubles the primitive cell. A point with * is interpolated, which is least sure for the lowest branches, and can make a real mode imaginary. At ζ = 0 the longitudinal modes have their shift for that direction. Only the lowest and the highest modes are listed, and … stands for the rest.", "Wavevectors q are in the reciprocal axes of the conventional cell. After ≡ comes the shortest equivalent one.", "The remaining notes are on the crystal's structure and ground state.", "The gap in r²SCAN+rVV10 is typically 20 to 30% too narrow, by our tests."], "caution": "Some of these results are doubtful; see the notes after them.", "values": {"has_imaginary_modes": null, "highest_frequency_cm-1": 3158, "optical_frequencies_at_gamma_cm-1": [31, 35, 47, 50, 56, 61, 72, 73, 74, 81, 85, 95, 96, 98, 99, 104, 104, 107, 109, 117, 118, 118, 127, 128, 128, 134, 136, 137, 142, 143, 147, 148, 153, 153, 158, 161, 164, 172, 176, 177, 181, 184, 191, 194, 195, 222, 222, 222, 223, 249, 271, 283, 298, 355, 355, 358, 360, 391, 393, 393, 395, 403, 406, 408, 412, 461, 461, 464, 464, 582, 584, 585, 588, 617, 618, 620, 620, 666, 666, 668, 668, 673, 676, 685, 687, 718, 720, 721, 723, 755, 760, 764, 765, 784, 785, 786, 786, 941, 942, 942, 942, 953, 954, 956, 957, 1028, 1030, 1030, 1030, 1034, 1035, 1039, 1040, 1129, 1130, 1130, 1131, 1219, 1220, 1220, 1222, 1329, 1330, 1336, 1337, 1366, 1366, 1379, 1380, 1418, 1418, 1420, 1420, 1438, 1440, 1442, 1442, 1446, 1450, 1454, 1454, 1467, 1475, 1477, 1481, 1642, 1642, 1647, 1655, 1744, 1751, 1760, 1765, 3023, 3023, 3024, 3024, 3087, 3087, 3087, 3087, 3157, 3157, 3158, 3158], "frequencies_at_zone_boundary_cm-1": {"q = (0, 0, 1/2)": [21, 21, 28, 28, 40, 40, 50, 50, 71, 71, 72, 72, 85, 85, 90, 90, 94, 94, 102, 102, 113, 113, 117, 117, 125, 125, 129, 129, 139, 139, 143, 143, 144, 144, 150, 150, 155, 155, 164, 164, 175, 175, 181, 181, 189, 189, 195, 195, 222, 222, 224, 224, 264, 264, 292, 292, 355, 355, 359, 359, 391, 391, 395, 395, 404, 404, 411, 411, 461, 461, 464, 464, 583, 583, 587, 587, 617, 617, 620, 620, 666, 666, 668, 668, 675, 675, 687, 687, 718, 718, 722, 722, 759, 759, 764, 764, 785, 785, 786, 786, 941, 941, 943, 943, 953, 953, 956, 956, 1029, 1029, 1031, 1031, 1035, 1035, 1039, 1039, 1129, 1129, 1130, 1130, 1219, 1219, 1221, 1221, 1329, 1329, 1337, 1337, 1367, 1367, 1380, 1380, 1418, 1418, 1420, 1420, 1439, 1439, 1442, 1442, 1447, 1447, 1454, 1454, 1470, 1470, 1480, 1480, 1642, 1642, 1653, 1653, 1750, 1750, 1763, 1763, 3023, 3023, 3024, 3024, 3087, 3087, 3087, 3087, 3157, 3157, 3158, 3158], "q = (1/2, 1/2, 1/2)": [23, 42, 45, 47, 50, 53, 55, 57, 61, 67, 69, 74, 79, 87, 87, 92, 95, 98, 99, 102, 108, 114, 116, 118, 119, 120, 128, 131, 136, 139, 140, 145, 146, 149, 150, 152, 153, 164, 164, 167, 168, 176, 176, 182, 187, 190, 192, 194, 222, 223, 226, 228, 249, 267, 283, 300, 356, 357, 357, 358, 391, 393, 393, 394, 403, 404, 410, 411, 460, 462, 463, 464, 579, 583, 587, 590, 618, 618, 619, 620, 666, 667, 668, 669, 673, 676, 685, 687, 719, 720, 721, 722, 755, 760, 764, 766, 784, 785, 786, 787, 938, 942, 942, 947, 953, 955, 957, 958, 1026, 1028, 1032, 1033, 1034, 1034, 1038, 1039, 1130, 1130, 1131, 1133, 1219, 1220, 1221, 1222, 1328, 1331, 1334, 1338, 1367, 1368, 1382, 1383, 1412, 1415, 1420, 1430, 1440, 1441, 1443, 1444, 1446, 1446, 1457, 1458, 1470, 1472, 1478, 1484, 1640, 1644, 1652, 1665, 1748, 1752, 1768, 1771, 3023, 3023, 3024, 3024, 3087, 3087, 3087, 3087, 3157, 3157, 3158, 3158], "q = (1, 0, 0) ≡ (0, 1, 0)": [28, 32, 40, 45, 53, 58, 60, 65, 68, 69, 74, 74, 74, 83, 92, 94, 96, 100, 102, 104, 105, 111, 113, 115, 116, 122, 125, 129, 136, 139, 142, 143, 144, 148, 148, 151, 157, 158, 159, 165, 176, 176, 178, 179, 184, 190, 193, 194, 222, 223, 227, 227, 252, 268, 281, 298, 354, 355, 358, 360, 391, 392, 393, 395, 402, 407, 408, 412, 461, 462, 463, 463, 582, 583, 585, 588, 617, 618, 620, 620, 666, 667, 668, 668, 673, 677, 685, 688, 718, 718, 722, 722, 755, 760, 764, 765, 785, 785, 786, 786, 940, 941, 942, 944, 951, 953, 960, 962, 1028, 1029, 1030, 1031, 1035, 1035, 1039, 1039, 1129, 1131, 1132, 1134, 1219, 1221, 1221, 1226, 1330, 1330, 1334, 1335, 1366, 1368, 1377, 1377, 1417, 1418, 1421, 1422, 1438, 1440, 1443, 1443, 1444, 1453, 1454, 1455, 1469, 1476, 1484, 1491, 1636, 1646, 1657, 1674, 1747, 1748, 1763, 1769, 3023, 3023, 3024, 3024, 3087, 3087, 3087, 3087, 3157, 3157, 3158, 3158], "q = (1/2, 1/2, 0)": [32, 36, 46, 48, 51, 52, 53, 59, 64, 66, 73, 77, 81, 81, 86, 89, 91, 95, 100, 104, 111, 111, 112, 115, 123, 126, 129, 130, 137, 137, 141, 141, 146, 150, 150, 152, 155, 160, 164, 165, 173, 174, 178, 178, 187, 188, 193, 195, 222, 223, 226, 229, 255, 255, 293, 294, 356, 356, 357, 357, 392, 392, 394, 394, 402, 406, 408, 412, 460, 462, 463, 464, 580, 581, 589, 589, 618, 618, 619, 620, 666, 667, 668, 669, 675, 675, 686, 687, 719, 720, 721, 722, 757, 757, 765, 765, 784, 785, 786, 787, 939, 940, 945, 946, 954, 954, 958, 958, 1027, 1028, 1032, 1033, 1034, 1034, 1038, 1039, 1130, 1130, 1131, 1133, 1219, 1220, 1221, 1222, 1329, 1330, 1335, 1337, 1367, 1367, 1382, 1382, 1413, 1414, 1423, 1430, 1440, 1441, 1443, 1443, 1446, 1447, 1458, 1458, 1469, 1474, 1477, 1485, 1641, 1643, 1652, 1665, 1749, 1753, 1767, 1771, 3023, 3023, 3024, 3024, 3087, 3087, 3087, 3087, 3157, 3157, 3158, 3158], "q = (1, 0, 1/2) ≡ (0, 1, 1/2)": [39, 39, 44, 44, 56, 56, 63, 63, 68, 68, 75, 75, 77, 77, 89, 89, 96, 96, 103, 103, 112, 112, 114, 114, 120, 120, 124, 124, 137, 137, 141, 141, 149, 149, 152, 152, 156, 156, 162, 162, 174, 174, 180, 180, 188, 188, 193, 193, 223, 223, 227, 227, 258, 258, 292, 292, 354, 354, 359, 359, 391, 391, 394, 394, 403, 403, 411, 411, 462, 462, 463, 463, 582, 582, 586, 586, 618, 618, 620, 620, 666, 666, 668, 668, 674, 674, 687, 687, 718, 718, 722, 722, 758, 758, 765, 765, 785, 785, 786, 786, 940, 940, 943, 943, 952, 952, 961, 961, 1028, 1028, 1031, 1031, 1035, 1035, 1039, 1039, 1130, 1130, 1133, 1133, 1219, 1219, 1224, 1224, 1330, 1330, 1335, 1335, 1367, 1367, 1378, 1378, 1418, 1418, 1420, 1420, 1439, 1439, 1444, 1444, 1448, 1448, 1455, 1455, 1471, 1471, 1488, 1488, 1639, 1639, 1667, 1667, 1748, 1748, 1766, 1766, 3023, 3023, 3024, 3024, 3087, 3087, 3087, 3087, 3157, 3157, 3158, 3158]}, "dispersion_cm-1": {"(ζ, 0, 0)": {"ζ = 0": [0, 0, 0, 31, 35, 47, 50, 56, 61, 72, 73, 74, 81, 86, 95, 96, 98, "…", 3087, 3157, 3157, 3158, 3158], "ζ = 1/2*": [33, 39, 42, 43, 52, 55, 59, 61, 68, 69, 70, 76, 77, 78, 82, "…", 3087, 3157, 3157, 3158, 3158], "ζ = 1": [28, 32, 40, 45, 53, 58, 60, 65, 68, 69, 74, 74, 74, 83, 92, "…", 3087, 3157, 3157, 3158, 3158]}, "(0, ζ, 0)": {"ζ = 0": [0, 0, 0, 31, 35, 47, 50, 56, 61, 72, 73, 75, 81, 85, 95, 97, 98, "…", 3087, 3157, 3157, 3158, 3158], "ζ = 1/2*": [16, 29, 39, 41, 47, 48, 58, 64, 64, 66, 72, 75, 83, 83, 89, 92, "…", 3087, 3157, 3157, 3158, 3158], "ζ = 1": [28, 32, 40, 45, 53, 58, 60, 65, 68, 69, 74, 74, 74, 83, 92, "…", 3087, 3157, 3157, 3158, 3158]}, "(0, 0, ζ)": {"ζ = 0": [0, 0, 0, 31, 35, 47, 50, 56, 61, 72, 73, 74, 81, 90, 95, 96, 98, "…", 3087, 3157, 3157, 3158, 3158], "ζ = 1/4*": [11, 15, 24, 28, 36, 43, 51, 52, 67, 72, 73, 75, 82, 89, 90, "…", 3087, 3087, 3157, 3157, 3158, 3158], "ζ = 1/2": [21, 21, 28, 28, 39, 39, 50, 50, 71, 71, 72, 72, 85, 85, 90, 90, 94, 94, 102, 102, 113, 113, 117, 117, 125, 125, 129, 129, 139, 139, "…", 3024, 3024, 3087, 3087, 3087, 3087, 3157, 3157, 3158, 3158]}}, "density_of_states": {"bin_width_cm-1": 200, "percent_of_modes": [29, 10, 7, 14, 5, 7, 7, 10, 5, 0, 0, 0, 0, 0, 0, 7]}, "mean_frequency_cm-1": 853, "mean_frequency_by_element_cm-1": {"K": 123, "C": 868, "O": 494, "N": 778, "H": 1606}, "debye_temperature_of_the_mean_frequency_K": 1636, "widest_gap_cm-1": 1248, "branch_groups": [{"branches": 48, "range_cm-1": [0, 197], "kinetic_energy_percent": {"O": 37, "K": 25, "C": 18}}, {"branches": 4, "range_cm-1": [221, 229], "kinetic_energy_percent": {"O": 43, "C": 26, "H": 24}}, {"branches": 2, "range_cm-1": [249, 271], "kinetic_energy_percent": {"C": 49, "O": 43}}, {"branches": 2, "range_cm-1": [281, 300], "kinetic_energy_percent": {"C": 62, "O": 30}}, {"branches": 4, "range_cm-1": [354, 361], "kinetic_energy_percent": {"O": 53, "C": 31, "H": 13}}, {"branches": 4, "range_cm-1": [391, 396], "kinetic_energy_percent": {"O": 65, "C": 24}}, {"branches": 4, "range_cm-1": [402, 412], "kinetic_energy_percent": {"O": 51, "N": 47}}, {"branches": 4, "range_cm-1": [460, 465], "kinetic_energy_percent": {"O": 69, "N": 16, "C": 12}}, {"branches": 4, "range_cm-1": [579, 590], "kinetic_energy_percent": {"C": 51, "H": 31, "N": 11}}, {"branches": 4, "range_cm-1": [617, 622], "kinetic_energy_percent": {"O": 42, "C": 38, "H": 15}}, {"branches": 6, "range_cm-1": [666, 677], "kinetic_energy_percent": {"O": 40, "N": 30, "C": 28}}, {"branches": 2, "range_cm-1": [685, 688], "kinetic_energy_percent": {"N": 52, "C": 35, "O": 12}}, {"branches": 4, "range_cm-1": [718, 723], "kinetic_energy_percent": {"O": 39, "N": 31, "C": 25}}, {"branches": 4, "range_cm-1": [755, 766], "kinetic_energy_percent": {"C": 71, "N": 20}}, {"branches": 4, "range_cm-1": [784, 787], "kinetic_energy_percent": {"O": 68, "C": 17, "N": 15}}, {"branches": 8, "range_cm-1": [938, 962], "kinetic_energy_percent": {"C": 28, "O": 27, "N": 24, "H": 20}}, {"branches": 8, "range_cm-1": [1026, 1043], "kinetic_energy_percent": {"C": 45, "H": 29, "O": 17, "N": 10}}, {"branches": 4, "range_cm-1": [1129, 1134], "kinetic_energy_percent": {"C": 55, "H": 19, "N": 14, "O": 12}}, {"branches": 4, "range_cm-1": [1219, 1226], "kinetic_energy_percent": {"C": 71, "O": 18}}, {"branches": 4, "range_cm-1": [1328, 1338], "kinetic_energy_percent": {"N": 68, "C": 18, "H": 12}}, {"branches": 2, "range_cm-1": [1366, 1370], "kinetic_energy_percent": {"H": 65, "C": 23, "N": 11}}, {"branches": 2, "range_cm-1": [1377, 1383], "kinetic_energy_percent": {"H": 67, "C": 22}}, {"branches": 4, "range_cm-1": [1412, 1431], "kinetic_energy_percent": {"N": 43, "C": 28, "H": 15, "O": 13}}, {"branches": 8, "range_cm-1": [1438, 1458], "kinetic_energy_percent": {"H": 86}}, {"branches": 4, "range_cm-1": [1467, 1491], "kinetic_energy_percent": {"C": 55, "N": 30, "O": 11}}, {"branches": 4, "range_cm-1": [1636, 1675], "kinetic_energy_percent": {"C": 64, "O": 29}}, {"branches": 4, "range_cm-1": [1744, 1775], "kinetic_energy_percent": {"C": 71, "O": 28}}, {"branches": 4, "range_cm-1": [3023, 3024], "kinetic_energy_percent": {"H": 97}}, {"branches": 4, "range_cm-1": [3087, 3087], "kinetic_energy_percent": {"H": 91}}, {"branches": 4, "range_cm-1": [3157, 3158], "kinetic_energy_percent": {"H": 91}}], "zero_point_energy_meV_per_atom": 158.6, "vibrational_free_energy_meV_per_atom": {"50 K": 158, "100 K": 156, "200 K": 148, "298 K": 135, "600 K": 70, "1000 K": -58}, "vibrational_entropy_J_per_K_mol_atoms": {"50 K": 2.0, "100 K": 5.3, "200 K": 10.8, "298 K": 15.2, "600 K": 25.7, "1000 K": 35.6}, "isochoric_heat_capacity_J_per_K_mol_atoms": {"50 K": 3.3, "100 K": 6.3, "200 K": 9.7, "298 K": 12.3, "600 K": 17.8, "1000 K": 21.1}, "isochoric_specific_heat_at_298_K_J_per_g_K": 0.946, "mean_on_site_force_constant_N_per_m": {"K": 40, "C": 795, "O": 412, "N": 687, "H": 223}, "rms_displacement_along_one_axis_at_298_K_Å": null, "rms_displacement_along_one_axis_at_0_K_Å": null, "rms_displacement_by_axis_at_298_K_Å": null}, "structure": {"cell": {"a": 8.478, "b": 13.362, "c": 11.127, "beta": 99.66}, "sites": [["K", "8f", 0.1379, 0.0931, 0.4389], ["C", "8f", 0.1326, 0.2793, 0.8717], ["C", "8f", 0.1696, 0.1746, 0.8638], ["C", "8f", 0.1894, 0.3497, 0.1964], ["C", "8f", 0.2175, 0.3646, 0.8423], ["O", "8f", 0.091, 0.1083, 0.904], ["O", "8f", 0.1099, 0.2685, 0.5482], ["O", "8f", 0.13, 0.4467, 0.872], ["O", "8f", 0.1594, 0.1214, 0.1987], ["N", "8f", 0.0009, 0.3172, 0.9155], ["N", "8f", -0.0059, 0.4144, 0.9157], ["H", "8f", 0.0846, 0.3058, 0.1571], ["H", "8f", 0.1631, 0.4293, 0.1885], ["H", "8f", 0.2169, 0.328, 0.2925]], "relaxed_in": "r²SCAN+rVV10", "starting_structure": "a measured one from the Crystallography Open Database"}, "ground_state": {"method": "r²SCAN+rVV10", "program": "dft", "energy_above_hull_meV_per_atom": 446, "magnetic_order": "none"}, "notes_on_the_results": {"notes": ["The optical frequencies at Γ are without the shift of the longitudinal modes, which takes none above the highest.", "The zone's boundary is listed only where a wave doubles the cell. The softest mode there has 36% of its kinetic energy on O, 28% on C, 21% on K and 14% on N, and moves the atoms mostly along b.", "A mode at Γ or on the zone's boundary is too soft, beside the calculation's noise, to be sure of its frequency or that it's real, so the displacements are unsettled and may be far off, and the sums at 50 to 200 K are less sure than the rest."]}, "run_times": {"this_property": ["r²SCAN+rVV10 single point, 382 runs: from 13 s (56 atoms, 24 k-points) to 66 s (112 atoms, 12 k-points) on 16 vCPUs (Intel Xeon), summing to 3.9 h.", "r²SCAN DFPT permittivity and Born charges with their ground state (56 atoms, 18 k-points, further k-points of its own for the field's response): 34 s on 16 vCPUs (Intel Xeon).", "phonopy, phonon spectrum and thermal properties from given force constants (56 atoms): 19 s on 4 vCPUs (AMD EPYC).", "phonopy, phonon density of states from given force constants (56 atoms): 8 s on 4 vCPUs (AMD EPYC).", "phonopy, phonon dispersion from given force constants (56 atoms): 3 s on 4 vCPUs (AMD EPYC).", "Together these used 63 vCPU-hours."]}}